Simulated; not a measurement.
{"formula": "Pt5InP", "space_group": "P4/mmm", "property": "Seebeck coefficient against doping and temperature", "of": {"carriers": "holes"}, "method": {"name": "Boltzmann equation at a constant relaxation time, on r²SCAN's bands with spin–orbit coupling", "program": "The DFT code and BoltzTraP2 26.3.1", "known_error": "In our tests on six undoped semimetals at 300 K, it had the wrong sign in four, and missed the measured coefficients by 9 to 177 μV/K. In later tests with the DFT code on ScAs and WSi₂, whose bands overlap by over 1 eV, it had the right signs, and missed their small coefficients by up to 7 μV/K. Our only test on a doped crystal whose bands overlap by over 0.1 eV in r²SCAN was Cu₃SbSe₄, which is really a semiconductor, and there it missed measured coefficients by up to 340 μV/K."}, "notes": ["Each mass is that of one parabolic band with as many holes and the same conductivity or Seebeck coefficient. Those are of the holes alone, and count the undoped crystal's own among them.", "The values without an axis are for grains of all orientations side by side.", "While one sign of carrier conducts, the coefficient depends on how the relaxation time changes with energy, and not on its length. The second set of values has scattering in proportion to the density of states, which in doped crystals missed measurements by more, nearly always falling short, and sometimes had the wrong sign. Among undoped semimetals it had the measured sign in CoSi, NbP, NbAs, TaAs and ScAs, but on r²SCAN's bands not in Fe₂VAl.", "Doping only moves the Fermi level in the static crystal's bands, which is crude at 10²¹ per cm³. Phonon drag and polarons are left out, and whether the crystal can be so doped or so heated isn't calculated."], "caution": "Some of these results are doubtful; see the notes after them.", "structure": {"cell": {"a": 3.963, "c": 7.025}, "sites": [["Pt", "1a", 0, 0, 0], ["Pt", "4i", 0, 0.5, 0.2977], ["In", "1c", 0.5, 0.5, 0], ["P", "1b", 0, 0, 0.5]], "relaxed_in": "r²SCAN", "starting_structure": "a calculated one from the Materials Project"}, "values": {"net_doping_per_cm3": [1e+18, 1e+19, 1e+20, 1e+21], "seebeck_coefficient_microvolt_per_K": {"300 K": [0, 0, 0, 3], "600 K": [-3, -3, -2, 3], "900 K": [-7, -7, -6, 1]}, "seebeck_coefficient_with_scattering_by_density_of_states_microvolt_per_K": {"300 K": [-7, -7, -6, 1], "600 K": [-2, -2, -3, -1], "900 K": [-1, -1, -1, -4]}, "seebeck_coefficient_by_axis_microvolt_per_K": {"a": {"300 K": [4, 4, 5, 8], "600 K": [5, 5, 6, 12], "900 K": [3, 3, 4, 13]}, "c": {"300 K": [-7, -7, -6, -5], "600 K": [-14, -14, -13, -11], "900 K": [-21, -21, -21, -18]}}, "conductivity_over_relaxation_time_1e18_per_ohm_m_s": {"300 K": [210, 210, 210, 210], "600 K": [210, 210, 210, 210], "900 K": [220, 220, 220, 220]}, "conductivity_over_relaxation_time_by_axis_1e18_per_ohm_m_s": {"a": {"300 K": [180, 180, 180, 190], "600 K": [180, 180, 180, 190], "900 K": [190, 190, 190, 200]}, "c": {"300 K": [270, 270, 270, 250], "600 K": [270, 270, 270, 250], "900 K": [270, 270, 270, 260]}}, "undoped_seebeck_coefficient_microvolt_per_K": {"300 K": 0, "600 K": -3, "900 K": -7}, "undoped_seebeck_coefficient_with_scattering_by_density_of_states_microvolt_per_K": {"300 K": -7, "600 K": -2, "900 K": -1}, "undoped_seebeck_coefficient_by_axis_microvolt_per_K": {"a": {"300 K": 4, "600 K": 5, "900 K": 3}, "c": {"300 K": -7, "600 K": -14, "900 K": -21}}, "undoped_conductivity_over_relaxation_time_1e18_per_ohm_m_s": {"300 K": 210, "600 K": 210, "900 K": 220}, "undoped_conductivity_over_relaxation_time_by_axis_1e18_per_ohm_m_s": {"a": {"300 K": 180, "600 K": 180, "900 K": 190}, "c": {"300 K": 270, "600 K": 270, "900 K": 270}}, "undoped_carriers_of_each_sign_per_cm3": {"300 K": 1.6e+21, "600 K": 1.7e+21, "900 K": 1.8e+21}, "fermi_level_below_the_valence_band_top_eV": {"300 K": [0.88, 0.88, 0.88, 0.96], "600 K": [0.87, 0.88, 0.88, 0.96], "900 K": [0.88, 0.88, 0.88, 0.96]}, "conductivity_mass_in_electron_masses": {"300 K": [0.35, 0.35, 0.35, 0.39], "600 K": [0.36, 0.36, 0.36, 0.4], "900 K": [0.37, 0.37, 0.38, 0.42]}, "seebeck_mass_in_electron_masses": {"300 K": [0.51, 0.51, 0.54, 0.74], "600 K": [0.52, 0.52, 0.54, 0.67], "900 K": [0.52, 0.53, 0.54, 0.63]}, "highest_power_factor_over_relaxation_time_1e10_W_per_m_K2_s": {"300 K": 0.15, "600 K": 0.19, "900 K": 0.011}, "doping_at_that_power_factor_per_cm3": {"300 K": 1e+21, "600 K": 1e+21, "900 K": 1e+21}, "seebeck_coefficient_at_that_power_factor_microvolt_per_K": {"300 K": 3, "600 K": 3, "900 K": 1}, "overlap_of_these_bands_eV": 1.35}, "ground_state": {"method": "r²SCAN", "program": "dft", "energy_above_hull_meV_per_atom": 0, "magnetic_order": "none"}, "notes_on_the_results": {"notes": ["The undoped crystal's own electrons and holes change the coefficient by 10 μV/K or more up to 10²⁰ per cm³ at 300 K, up to 10²¹ at 600 K and up to 10²¹ at 900 K, and the second set's often at heavier doping and lower temperature too. Those values, of which some even have their sign reversed, hang on the overlap, and on giving electrons and holes the same relaxation time. r²SCAN can close a real gap. HSE06 gives these bands no gap.", "The bands have an overlap of 1.35 eV, against an overlap of 1.46 eV without spin–orbit coupling. A narrow gap or an overlap can change much with the method, and these results with it.", "Within 0.3 eV of their top, the valence bands have maxima at a point near k = (0.03, 0.03, 0.38) (2 valleys). Here k is in the reciprocal axes of the conventional cell. Valleys with a barrier of under 15 meV between them count as one.", "BoltzTraP2 interpolated the bands from 812 k-points that symmetry leaves distinct, and misses further points in and around the overlap by about 11 meV.", "If the real crystal has a gap, even HSE06 may leave it too narrow or closed, since the structure was relaxed without one, which can move the bonds that set it.", "The undoped values hang on the overlap, and the coefficient above all on the assumption that electrons and holes have the same relaxation time.", "The highest power factor is sought among the dopings of 10¹⁷ to 10²¹ per cm³ that give the coefficient the carriers' own sign, and leave the Fermi level within 0.5 eV of the overlap. At 300, 600 and 900 K it is still rising at one of those limits. At 300, 600 and 900 K its coefficient is under 100 μV/K in size, so the carriers' own conduction of heat would leave a poor thermoelectric."]}, "run_times": {"this_property": ["r²SCAN+SOC single point with band energies, 4 runs (7 atoms, 486 k-points): from 16 s (bands at 50 k-points) to 32 s (bands at 269 k-points) on 16 vCPUs (AMD EPYC), summing to 1.7 min.", "BoltzTraP2, band interpolation and Boltzmann transport (7 atoms, 10 bands, 812 irreducible k-points): 36 s on 4 vCPUs (Intel Xeon).", "BoltzTraP2, band interpolation and search for valleys (7 atoms, 10 bands, 812 irreducible k-points): 30 s on 4 vCPUs (Intel Xeon).", "Together these used 32 vCPU-minutes."]}}